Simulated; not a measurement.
{"formula": "MgCdSe2", "space_group": "R3m", "property": "point defect", "of": {"defect": "Li on Cd's site"}, "method": {"name": "r²SCAN+rVV10 supercell at one k-point, searched from several starting structures in PBEsol, corrected for its size, and set against HSE06's band edges", "program": "VASP 6.6.1, with our DFT code for the band edges and the permittivity, and pydefect 0.10.1 for the correction", "known_error": "Twenty-four acceptors' levels were 0.26 eV from measured ones on average, and mostly too deep, and localised holes were up to 0.8 eV too deep; formation energies were 0.5 eV off for Schottky and Frenkel pairs, nearly all in halides, and a like calculation of neutral oxygen vacancies was 0.8 eV off."}, "notes": ["Charges from +1 to −1 were calculated, in a supercell of 48 atoms whose images lie 11.3 Å apart. There, at one mean-value k-point, away from Γ, VASP relaxed ten defect structures with PBEsol, and then, with r²SCAN+rVV10, the best at each charge that the defect held. A relaxation stops, often at its first step in the second functional, once it is predicted to gain under 4 meV more in the first or 8 meV in the second, and that gain is counted. One that runs out of steps may have up to 50 meV left. The size correction (after Kumagai and Oba) uses a static permittivity of 7.9 to 8.1 by axis.", "Only the nearest neighbours are listed, so longer bonds may be left out.", "The remaining notes are on the crystal's structure and ground state.", "The gap in r²SCAN+rVV10 is typically 20 to 30% too narrow, by our tests."], "caution": "Some of these results are doubtful; see the notes after them.", "structure": {"cell": {"a": 4.256, "c": 20.802}, "sites": [["Mg", "3a", 0, 0, 0], ["Cd", "3a", 0, 0, 0.4979], ["Se", "3a", 0, 0, 0.3709], ["Se", "3a", 0, 0, 0.8768]], "relaxed_in": "r²SCAN+rVV10", "starting_structure": "a calculated one from the Alexandria database"}, "values": {"host_band_gap_eV": 2.31, "stable_charges": [0, -1], "further_charges_may_be_stable": true, "transition_levels": [{"charges": "0/-1", "above_valence_band_eV": 0.48, "below_conduction_band_eV": 1.83, "kind": "hole localised at the defect"}], "formation_energy_with_fermi_level_at_valence_band_top_eV": {"+1": 1.15, "0": 1.02, "-1": 1.5}, "formation_energy_with_fermi_level_in_mid_gap_eV": 0.34, "growth_for_these_energies": {"favours_the_defect": "most", "chemical_potentials_from_elements_at_0_K_eV": {"Li": -2.1, "Cd": -1.39}, "in_equilibrium_with": ["the phases into which the crystal would decompose, in its place", "solid CdSe from the Materials Project", "solid MgSe from the Materials Project", "solid Li₂Se from the Materials Project", "solid MgSe₂ from the Materials Project"]}, "unpaired_electrons": {"0": 1, "-1": 0}, "capture_of_a_carrier": {"charge_before": 0, "captures": "electron", "zero_phonon_line_eV": 1.83, "relaxation_energy_eV": 0.56, "mean_phonon_energy_meV": 29, "huang_rhys_factor": 19.3, "classical_barrier_to_nonradiative_capture_eV": 0.73, "emission_peak_if_radiative_eV": 1.28, "emission_width_at_300_K_eV": 0.42}}, "ground_state": {"method": "r²SCAN+rVV10", "program": "our DFT code", "energy_above_hull_meV_per_atom": 15, "magnetic_order": "none"}, "notes_on_the_results": {"notes": ["Aligned by the mean electrostatic potential, HSE06's valence-band top lies 0.30 eV below r²SCAN+rVV10's, and its conduction-band bottom 0.18 eV above r²SCAN+rVV10's, whose gap is 1.83 eV with the supercell's settings. Unless it is said below, a deep level stays put while those edges move, so its depth changes by that edge's shift.", "At the level (0/−1) the hole is localised on a single Se (one with 1 Li and 3 Mg neighbours). Its energy is taken from the orbital that it empties, in the distorted cell with that orbital filled, since r²SCAN would spread it out, and moves with the valence-band top from r²SCAN to HSE06. It isn't known whether the defect can turn positive, since no starting structure put a second hole into the first one's distortion.", "At a charge of −1, it has 4 Se at 2.53 Å, where Cd had 4 Se at 2.64 Å. At a charge of 0 the defect has the localised hole. 62% of its orbital is on one Se. The Se's 3 bonds to Mg, of 2.54 Å, lengthen by 0.09 Å, and its bond to Li, of 2.54 Å, lengthens by 0.46 Å. The Se moves 0.31 Å relative to those neighbours.", "At a charge of +1 it or the atoms near it can rearrange, but the best such structure that was found misses being stable by 0.13 eV where it comes nearest: it has 4 Se at 2.41 to 2.56 Å, where Cd had 4 Se at 2.64 Å, and lies 0.6 Å off the site, and 2 Se atoms have moved 0.9 to 1.0 Å off their sites, and two Se have formed a bond of 2.43 Å.", "These energies put the crystal 15 meV per atom above its competing phases of other formulas, which is within the functional's error, so it is taken as level with them, which narrows the chemical potentials' range or fixes them.", "At a charge of 0 the defect can capture an electron from the conduction-band bottom, which frees 1.83 eV. The atoms then move, by 3.5 amu^½ Å in mass-weighted distance, and give 0.56 eV to phonons, so the emission peaks at 1.28 eV. Of that relaxation, 0.13 eV is the correction for the cell's size, mostly for the ions' polarisation beyond it. The motion and its forces are only those within the cell. By the forces that set off that motion, the phonons' mean energy is 29 meV, and so the Huang–Rhys factor is 19. That makes the band 0.30 eV wide at half its height in the cold, and 0.42 eV at 300 K. The two states' parabolas cross 0.73 eV up, which is the classical barrier to capture without light. Any error in HSE06's gap passes into these energies. Stiff modes rule the phonons' mean energy, so the Huang–Rhys factor is a lower bound. In our tests in GaN, this method's emission peaks were 0.15 to 0.9 eV too low.", "With the Fermi level less than 0.81 eV below the conduction-band bottom its energy is below zero, so it would form until it had pushed the Fermi level back.", "Another form of this crystal is 1 meV per atom lower, so this one may be unstable to a distortion that this supercell can't hold."]}, "run_times": {"this_property": ["Our DFT code, r²SCAN single point, 2 runs (4 atoms): 6 s (108 k-points) and 9 s (392 k-points) on 4 vCPUs (AMD EPYC).", "Our DFT code, r²SCAN single point with band energies, 3 runs (4 atoms): from 6 s (108 k-points, bands at 3 k-points) to 9 s (108 k-points, bands at 68 k-points) on 4 vCPUs, summing to 21 s.", "Our DFT code, HSE06 single point (4 atoms, 108 k-points): 11 s on 16 vCPUs (Intel Xeon).", "Our DFT code, r²SCAN DFPT Γ-point phonons, permittivity and Born charges with their ground state (4 atoms, 196 k-points, further k-points of its own for the field's response): 69 s on 4 vCPUs (Intel Xeon).", "pydefect, finite-size charge corrections, 16 runs: 1 to 3 s each on 4 vCPUs (AMD EPYC), summing to 31 s.", "Its runs, timed or not, include those on the perfect crystal, and any on an element, but not those behind its hull of competing phases."]}}